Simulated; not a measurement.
{"formula": "NiTiO3", "space_group": "R-3", "property": "Bader charges", "method": {"name": "r²SCAN+U (U = 2.4 eV on Ni and 1.4 eV on Ti), with Bader's analysis of the density", "program": "our DFT code", "known_error": "In our tests on over 100 crystals, our DFT code's and VASP's mean charges of an element differed by 0.01 e in the median, and by about 0.3 e at most, in perchlorates, where our DFT code's match a calculation with all the electrons."}, "notes": ["A Bader charge is not an oxidation state: in a salt it's usually smaller, and in an alloy it also counts how the atoms share the space.", "Our own script averages the atoms' charges, and gives any maximum of the density on a bond between two like atoms of a non-metal or metalloid to those atoms.", "The remaining notes are on the crystal's structure and ground state.", "In our tests on oxides of divalent Mn or Ni, the gap in r²SCAN with a U was mostly too narrow, by up to 1.8 eV.", "r²SCAN+U can choose the wrong magnetic order, or give one to a crystal that really has none."], "structure": {"cell": {"a": 5.042, "c": 13.797}, "sites": [["Ni", "6c", 0, 0, 0.1496], ["Ti", "6c", 0, 0, 0.356], ["O", "18f", 0.0157, 0.7015, 0.2533]], "relaxed_in": "r²SCAN+U (U = 2.4 eV on Ni and 1.4 eV on Ti)", "starting_structure": "a measured one from the Crystallography Open Database"}, "values": {"mean_charges_e": {"Ni": 1.37, "Ti": 2.35, "O": -1.24}, "mean_basin_volumes_Å3": {"Ni": 8.8, "Ti": 6.9, "O": 11.7}}, "ground_state": {"method": "r²SCAN+U", "program": "our DFT code", "energy_above_hull_meV_per_atom": 0, "magnetic_order": "antiferromagnetic"}, "run_times": {"this_property": ["Our DFT code, r²SCAN+U single point with Bader charges (20 atoms, 256 k-points, spin-polarised): 16 s on 16 vCPUs (AMD EPYC)."]}}